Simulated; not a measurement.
{"formula": "La4OS4Cl2", "space_group": "Cmc2_1", "property": "spin–orbit splittings at the band edges", "method": {"name": "r²SCAN with spin–orbit coupling", "program": "dft", "known_error": "In our tests on 11 semiconductors with no atom heavier than tellurium, r²SCAN's split-off energies were typically 5% under the measured ones (in Carrier and Wei, arXiv:cond-mat/0403409), while its gaps are usually too narrow, and its spin splittings have had only one test against measurement (Sakano et al., arXiv:1205.3005)."}, "notes": ["The bands, and so the gap, were made self-consistent with spin–orbit coupling, with no atom moved.", "Coordinates of k are in the reciprocal axes of the conventional cell.", "The remaining notes are on the crystal's structure and ground state.", "The gap in r²SCAN is typically 20 to 30% too narrow, by our tests."], "values": {"r²SCAN_gap_without_the_coupling_eV": 3.21, "r²SCAN_gap_with_the_coupling_eV": 3.18, "valence_top_at": "Γ", "conduction_bottom_at": "zone-boundary point k = (0, 1, 0)", "valence_spin_splitting_meV": 0, "valence_spin_splitting_coefficient_α_eV_Å": 0.09, "conduction_spin_splitting_meV": 0, "conduction_spin_splitting_coefficient_α_eV_Å": 0.06}, "structure": {"cell": {"a": 9.271, "b": 16.351, "c": 7.045}, "sites": [["La", "4a", 0, 0.1808, 0], ["La", "4a", 0, 0.3054, 0.4494], ["La", "8b", 0.2083, 0.1001, 0.4682], ["O", "4a", 0, 0.1676, 0.3463], ["S", "4a", 0, 0.039, 0.7492], ["S", "4a", 0, 0.3675, 0.0711], ["S", "8b", 0.2073, 0.239, 0.7327], ["Cl", "8b", 0.201, 0.4338, 0.5716]], "relaxed_in": "r²SCAN", "starting_structure": "a calculated one from the Materials Project"}, "ground_state": {"method": "r²SCAN", "program": "dft", "energy_above_hull_meV_per_atom": 16, "magnetic_order": "none"}, "notes_on_the_results": {"notes": ["Without the coupling, neither edge is a threefold level that lies clear of the other bands, so no split-off energy is given.", "Spins at the valence edge: the band's two branches lie within 1 meV of each other. Near Γ they part by 2αk, with a linear coefficient α of 0.09 eV Å along [1 0 0] and next to nothing across it. The spins keep mostly to one axis, along [0 1 0]. Their component along it makes up 100% of their squared length, with each direction of k weighted by its splitting squared. But the spin–orbit field that splits the branches keeps less to one axis than the spins do, since they follow it more fully along some axes than along others. The field's share, which is the largest α² over the sum of α² along α's three principal axes, is 95%, and counts as the overall share. Rashba's pattern makes up 44% of the spins' squared length, with the same weights.", "Spins at the conduction edge: the band's two branches lie within 1 meV of each other. Near the zone-boundary point k = (0, 1, 0) they part by 2αk, with a linear coefficient α of 0.06 eV Å along [1 0 0] and next to nothing across it. The spins keep mostly to one axis, along [0 1 0]. Their component along it makes up 95% of their squared length, with each direction of k weighted by its splitting squared. Rashba's pattern makes up 27% of the spins' squared length, with the same weights."]}, "run_times": {"this_property": ["r²SCAN+SOC single point with band energies (22 atoms, 24 k-points, with a search for the band edges over many further k-points): 5.9 min on 16 vCPUs (Intel Xeon)."]}}